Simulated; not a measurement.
{"formula": "Sr3Ni2Ga3", "space_group": "C2/m", "property": "orbital make-up of the electronic states", "method": {"name": "r²SCAN, with Löwdin's projections of the states", "program": "our DFT code", "known_error": "In our tests on 61 crystals, our DFT code and VASP agreed within 0.05 eV on a centre and 1 point on a share nine times in ten, but another choice of orbitals often changes a share by 10 to 60% of itself, and typically moves a centre by 0.1 eV, or by 0.3 for an early metal's d and 0.7 for a metal's p."}, "notes": ["Our DFT code projects the states on free atoms' orbitals, made orthogonal by Löwdin's method, and our own script averages over energy, so counts and shares are approximate.", "A shell's centre is the mean energy of the middle 80% of its filled states, over all its element's atoms, and its marks are the means around their 10% and 90% points. Its count includes its share of the bonds, so a formally empty shell has one too.", "Energies are from the Fermi level, and states are counted down to −12 eV, or −17 for Ga 4s and Ga 4p. A shell may have gaps between its marks, so its centre is a mean and needn't be a level. Weight in a distant band can pull a mark far out, and the centre too.", "Densities of states are of both spins, and are converged to about 5%, except beside narrow peaks and in dips. Those at the Fermi level are averaged over about 0.1 eV, so beside a steep edge they take in its tail.", "The rest of the states lies in shells that aren't named, such as most elements' outer s, or in no orbital, as between the atoms. Most metals' empty p shells aren't projected on, so their neighbours' counts and shares take in part of that weight.", "The empty d shell of Sr is projected on for the shares, and not for the counts.", "The d shell of Sr is wide enough to take in part of the neighbours' states, so its weight at the Fermi level can be too high."], "structure": {"cell": {"a": 17.408, "b": 4.094, "c": 5.533, "beta": 99.41}, "sites": [["Sr", "2a", 0, 0, 0], ["Sr", "4i", 0.1549, 0, 0.5649], ["Ni", "4i", 0.2217, 0, 0.0762], ["Ga", "2d", 0, 0.5, 0.5], ["Ga", "4i", 0.3455, 0, 0.9324]], "relaxed_in": "r²SCAN", "starting_structure": "a calculated one from the Alexandria database"}, "values": {"filled_shells": {"Ni 3d": {"electrons_per_atom": 9.0, "centre_eV": -1.78, "lower_mark_eV": -2.8, "upper_mark_eV": -0.9}, "Ga 4s": {"electrons_per_atom": 1.6, "centre_eV": -6.03, "lower_mark_eV": -7.5, "upper_mark_eV": -2.9}, "Ga 4p": {"electrons_per_atom": 2.7, "centre_eV": -1.69, "lower_mark_eV": -3.8, "upper_mark_eV": -0.3}}, "states_at_the_fermi_level_per_eV_per_atom": 0.47, "mean_states_per_eV_per_atom_in_ranges_from_the_fermi_level": {"−1.5 to 0 eV": 1.01, "−0.3 to 0 eV": 0.52, "0 to 0.3 eV": 0.5, "0 to 1.5 eV": 0.52}, "shares_at_the_fermi_level_percent": {"Ga 4p": 46, "Sr 4d": 23, "Ni 3d": 20, "Ga 4s": 3, "the rest": 8}, "states_at_the_fermi_level_per_eV_per_atom_of_its_element": {"Sr 4d": 0.29, "Ni 3d": 0.38, "Ga 4s": 0.038, "Ga 4p": 0.57}}, "ground_state": {"method": "r²SCAN", "program": "our DFT code", "energy_above_hull_meV_per_atom": 47, "magnetic_order": "none"}, "notes_on_the_results": {"notes": ["Within 1.5 eV of the Fermi level the density of states, per eV and atom and averaged over about 0.1 eV, is highest (1.86) at the lower end of that range. Within 1.5 eV of the Fermi level it is lowest (0.39) at +0.95 eV."]}, "run_times": {"this_property": ["Our DFT code, r²SCAN single point with density of states, 2 runs (8 atoms, 567 k-points, 3,468-point k-mesh for the density of states): 57 to 58 s each on 16 vCPUs (AMD EPYC).", "Of these, the runs added for the analysis of the shells (methods run: r²SCAN) used 15 vCPU-minutes.", "Of these, the runs added for the analysis of the Fermi level (methods run: r²SCAN) used 15 vCPU-minutes.", "A calculation may also rest on runs that weren't added for it."]}}